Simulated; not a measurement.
{"step": "Al(CH3CH(CH2)CH3)3* + NiCl2* → Al(CH3CH(CH2)CH3)3Cl* + NiCl*", "abbreviations": {"CH3CH(CH2)CH3": "isobutyl, C4H9"}, "face": "Ni₂Al₃(10-11)", "about": "Part of a network of reactions for the thermal atomic layer deposition of Ni2Al3 on itself. The slab was cut from the crystal at rev-vdW-DF2's lattice (a = 4.023, c = 4.895 Å), and is 8.5 Å thick, with its lowest 56% of atoms held and Al outermost. In rev-vdW-DF2 it had the lowest surface energy of 27 endings of 9 low-index faces that aren't polar, each in its smallest cell, at chemical potentials midway between those of the film's equilibria with its two neighbouring solids. In rev-vdW-DF2's tests of this slab with Cl, CO and an adatom, a finer k-mesh than the energies' moved an energy of adsorption by up to 0.01 eV (0.9%), a wider cell (where the site was the same) by 0.01 eV (0.9%), and more held layers by 0.04 eV (2.9%), where the percentages are of those energies' mean size.", "method": "Plane-wave PAW DFT in our DFT code. rev-vdW-DF2 made the structures and vibrations, from starts that learned potentials proposed, and r²SCAN+rVV10, optB88-vdW and RPBE are single points on those structures. optB88-vdW is close kin to rev-vdW-DF2, so their agreement shows little, and RPBE has no dispersion, so it binds large fragments too weakly. A star marks what is adsorbed. Each fragment is alone in its cell on a clean face, where a film that grows is crowded and rough. Energies are electronic, with no zero-point energy unless they say so. The slab is Al96Ni48, with its lowest 80 atoms held, in a cell of 1.93 nm² by 27.5 Å, with a dipole correction. Its k-mesh is 2×2 shifted for structures and 3×3 for energies, which are extrapolated from a Gaussian smearing of 0.2 eV. Each energy had a search for lower electronic states. rev-vdW-DF2's also tested for a magnet, and the other methods have spin only where it found one. Wavenumbers are with the slab held still, so by the reduced mass the stretch of a bond to one of its atoms is too low, by up to about half where that atom is much the lighter. Reactants and products are each at their lowest found, and apart, from runs that aren't among those timed here. For a metal complex that any cycle doses, a whole silane, H2, O2, O3 and N2O, that is only among the forms in which it lands from the gas. Atoms count as bonded within 1.22 times the sum of their covalent radii plus 0.1 Å, and hollows of different stacking aren't told apart.", "search": "The learned potential PET-MAD began 18 scans and 40 guesses with the bonds half made, and refined the lowest, which it also tried at 24 other places. Another learned potential climbed from 32 copies of the lowest tops. A second search began from a low pose of Al(CH3CH(CH2)CH3)3* that DFT had relaxed. DFT tried 2 of the lowest paths, and a lower one may exist. Moves between sites and conformers are taken to be faster than the step. One calculator jumped between all these structures, which is the likely cause of any warning on its trajectory's energy.", "known_errors": ["Against 15 barriers of small molecules on Ru, Rh, Ir and NiAl, derived from measurements (three are those of functionals that match molecular beams, one of them RPBE), the mean absolute error was 0.41 eV (46% of the mean size) in rev-vdW-DF2, 0.50 (55%) in r²SCAN+rVV10, 0.35 (39%) in optB88-vdW and 0.16 (18%) in RPBE. On average rev-vdW-DF2 put the 7 from the gas 0.56 eV (77%) too low, the 5 splittings on the surface 0.29 eV (31%) too low and the 3 recombinations 0.28 eV (22%) too high. In rev-vdW-DF2, 29 differences between them of over 0.2 eV (0.87 on average) were 58% off, and 86% had the right sign. So rev-vdW-DF2 missed our pass mark (0.2 eV and 25%, with differences under 50% off and 85% right in sign). RPBE met it. Trends between faces are barely tested. No measured case had a halogen, a precursor or a large ligand, or was on Mo or a silicide.", "In all 26 whole reactions that were checked against tabulated enthalpies (of metal halides, carbonyls and RuO₄), all four methods put the way from the gaseous precursor to the film too far uphill, by a mean 1.6 to 1.9 eV a molecule (47% to 57% of the mean size). Their spread doesn't show this error, and how it's shared among the steps is unknown.", "A random 162 steps were searched again on PET-MAD alone, about three times as hard and from another seed. In rev-vdW-DF2 its top was over 0.1 eV lower (about 14% of a typical barrier) in 24, and that much higher in 11. Only 10 of the lower ones were converged saddles that lead to the products, and those were at most 0.5 eV lower.", "As a test of the program alone, VASP made r²SCAN+rVV10 single points on the same structures for 1099 steps of smaller fragments without spin. Its barriers differed from our DFT code's by a mean 0.004 eV (0.6% of their mean size), and by at most 0.03."], "outcome": "On the lowest proposed path DFT couldn't converge this step's saddle, so the barrier is only an estimate, which may be too high or too low. The top is no stationary point: DFT relaxed it with its reacting coordinates held where PET-MAD's path was highest, and with springs on any other bond within the adsorbate that was about to part. ", "reaction_energy_eV": {"rev-vdW-DF2": -0.06, "r²SCAN+rVV10": 0.06, "optB88-vdW": -0.16, "RPBE": -0.35, "range": "0.41 eV, 260% of their mean size (0.22 eV without RPBE)", "signs": "differ"}, "in_rev-vdW-DF2": {"apart": {"Al(CH3CH(CH2)CH3)3*": "Al to 3 Al; C to 1 Al", "NiCl2*": "Ni to 4 Al; Cl to 1 Al (×2)", "Al(CH3CH(CH2)CH3)3Cl*": "Cl to 1 Al", "NiCl*": "Ni to 4 Al; Cl to 1 Al"}, "at_the_top": {"bonds_to_the_slab_Å": {"Al1–Al(s)": [2.8, 2.95, 3.05, 3.13], "C2–Al(s)": [2.15], "Ni41–Al(s)": [2.34, 2.36, 2.41, 2.46], "Ni41–Ni(s)": [2.56], "Cl42–Al(s)": [2.34, 2.73], "Cl43–Al(s)": [2.42]}, "own_bonds_Å": {"Al1–C2": 2.4, "C2–C5": 1.54, "C5–C7": 1.53, "C5–C11": 1.52, "Al1–C15": 2.01, "C15–C18": 1.54, "C18–C20": 1.53, "C18–C24": 1.53, "Al1–C28": 2.03, "C28–C31": 1.54, "C31–C33": 1.53, "C31–C37": 1.53, "Ni41–Cl43": 2.24}, "bader_charge_e": -3.37, "bader_charges_e": {"Al1": 1.65, "C2": -0.78, "C5": 0.07, "C7": 0.02, "C11": 0.02, "C15": -0.65, "C18": 0.09, "C20": 0.02, "C24": 0.03, "C28": -0.65, "C31": 0.09, "C33": 0.01, "C37": 0.03, "Ni41": -1.17, "Cl42": -0.81, "Cl43": -0.71}, "work_function_eV": {"clean": 3.88, "with_it": 3.93}, "d_band_centre_of_the_bonded_atoms_when_clean_eV": -2.23, "largest_move_of_a_slab_atom_Å": 0.46, "wavenumbers_cm-1": "70i 23 36 45 51 58 62 65 78 80 85 90 97 102 104 108 113 136 139 148 160 184 187 198 212 228 231 234 237 269 271 272 295 306 323 340 361 370 380 394 409 422 506 561 566 586 620 664 794 811 815 880 898 898 925 926 930 938 940 945 984 1000 1011 1050 1052 1057 1139 1141 1149 1152 1158 1160 1185 1186 1202 1248 1257 1296 1300 1301 1305 1333 1334 1344 1357 1358 1360 1367 1378 1383 1413 1424 1426 1427 1430 1433 1442 1444 1445 1447 1448 1450 2649 2856 2862 2867 2879 2884 2895 2902 2905 2922 2925 2926 2927 2927 2943 2948 2959 2985 2985 2986 2989 2991 2991 2998 3001 3002 3005"}}, "notes": ["Whatever has over nine atoms other than H is in a wider cell than the rest. Each energy is taken against its own cell's clean slab."], "run_times": ["a search for a fragment's poses with the learned potential PET-MAD (184 atoms): 4,684 s on 16 vCPUs (Intel Xeon).", "a search for a step's saddles with the learned potential PET-MAD, 2 runs (187 atoms): 4,058 to 10,927 s each on 16 vCPUs (AMD EPYC, Intel Xeon).", "rev-vdW-DF2 search for a saddle and its ends in our DFT code, with the learned potential PET-MAD choosing the steps, 2 runs (187 atoms): 2,013 to 4,881 s each on 16 vCPUs (AMD EPYC, Intel Xeon).", "rev-vdW-DF2 relaxation of a slab in our DFT code (144 atoms): 128 s on 16 vCPUs (Intel Xeon).", "rev-vdW-DF2 single point on a slab in our DFT code, with a search for lower electronic states, 2 runs (144 atoms): 99 to 707 s each on 16 vCPUs (AMD EPYC, Intel Xeon).", "r²SCAN+rVV10 single point on a slab in our DFT code, with a search for lower electronic states, 2 runs (144 to 187 atoms): 307 to 380 s each on 16 vCPUs (AMD EPYC, Intel Xeon).", "optB88-vdW single point on a slab in our DFT code, with a search for lower electronic states, 2 runs (144 to 187 atoms): 102 to 362 s each on 16 vCPUs (AMD EPYC, Intel Xeon).", "RPBE single point on a slab in our DFT code, with a search for lower electronic states, 2 runs (144 to 187 atoms): 76 to 169 s each on 16 vCPUs (AMD EPYC, Intel Xeon).", "searches for saddles and their ends with a learned potential, and not DFT (187 atoms): 40 s on one shared H100.", "a run of our DFT code that needed more memory (187 atoms): 300 s on 16 vCPUs (AMD EPYC).", "rev-vdW-DF2 single point on a slab in our DFT code, with a search for lower electronic states (187 atoms): 296 s on 32 vCPUs (AMD EPYC).", "rev-vdW-DF2 force constants of an adsorbate by finite differences in our DFT code, 8 runs (187 atoms): 913 to 3,437 s each on 16 vCPUs (AMD EPYC, Intel Xeon)."]}